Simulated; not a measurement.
{"material": "Pm-3m CoAl(100) on Fm-3m TiN(100)", "family": "joints between two conductors", "design": {"substrate": "TiN", "film": "CoAl", "fit": 1}, "method": "One abrupt interface between two stoichiometric slabs in vacuum, at 0 K, with the film strained to the substrate. Indices are on the axes of each space group's standard setting. Each crystal was relaxed beforehand in r²SCAN+rVV10 in VASP. The learned potential PET-MAD ranked its faces and endings, and with D3 chose the arrangement, and but for magnetic metals and some other magnets set the film's thinning and inner displacements and each slab's far face, which DFT holds as they are. r²SCAN+rVV10 in our DFT code (PAW, 480 eV, dipole correction) relaxed up to 6 Å on each side of the interface, and the same atoms of each slab alone, for up to three pairs of endings. The values are those of the pair with the highest work of separation less the cost of its two cuts, which is the potential's less what the bare slabs gain in DFT.", "check_against_measurements": {"summary": "The works were compared with published values for 30 pairs. The 6 pairs of solid elements, whose values rest on estimated surface energies, were 0.27 J/m² off (root mean square), but the 24 of a metal on a carbide, nitride or boride, mostly measured as liquid drops and then raised by 28% (the median by which the solid metals' calculated surface energies exceed their liquids' measured surface tensions), were 1.3 J/m² too high on average, and their differences hardly beat predicting none (1.15 against 1.26 J/m²). The work functions of 41 faces, nearly all of elements, were 0.31 eV off, and 0.11 eV too low on average. Works between other compounds, and the distance, are unchecked. About a fifth of the library was added after this comparison: most of its magnets, ordered alloys and semimetals, every crystal of over 24 atoms, and those with Pr, Nd or a noble gas.", "properties": {"work of separation": {"bar": "missed, with an error in a change of 1.18 J/m², against a bar of 0.45 and 1.44 for predicting no change", "least_change_taken_as_resolved": "1.45 J/m²"}, "contact potential": {"bar": "missed, with an error in a change of 0.41 eV, against a bar of 0.30 and 0.82 for predicting no change", "least_change_taken_as_resolved": "0.45 eV"}}}, "warnings": ["Nothing tests how far the two crystals would react in time, or whether this interface could be grown. Other faces, endings or oxygen contents can give very different values."], "substrate": {"formula": "TiN", "space_group": "Fm-3m", "lattice_lengths_A": [4.233, 4.233, 4.233], "face": "(100)", "cells_in_the_ending": 1, "outer_planes_before_relaxing": "TiN, TiN at 2.1 Å", "on_the_relaxed_bare_face": "each element's outermost atom lies at a depth of 0.0 Å for N and 0.2 Å for Ti", "bare_work_function_eV": 2.81}, "film": {"formula": "CoAl", "space_group": "Pm-3m", "lattice_lengths_A": [2.817, 2.817, 2.817], "face": "(100)", "cells_in_the_ending": 1, "outer_planes_before_relaxing": "Co, Al at 1.4 Å, Co at 2.8 Å", "on_the_relaxed_bare_face": "each element's outermost atom lies at a depth of 0.0 Å for Co and 1.3 Å for Al", "note": "The lattice lengths are the unstrained crystal's, and the bare levels the strained film's.", "bare_work_function_eV": 4.29}, "fit": "9 cells of CoAl(100) on 8 of TiN(100), with [001] along [001], in 71.7 Å² and 186 atoms; the film is strained by +0.2% and +0.2% in the plane and +0.1% along its normal", "values": {"work_of_separation_J_per_m2": 3.42, "shortest_distance_across_A": 1.91, "contact_potential_eV": 1.49}, "standard_errors": {}, "definitions": {"work_of_separation_J_per_m2": "The energy to part the interface into two relaxed slabs, with the film still strained.", "shortest_distance_across_A": "The shortest distance between an atom of the substrate and one of the film.", "contact_potential_eV": "The film's work function less the substrate's, on the bare faces that join."}, "search": ["the learned potential PET-MAD, with D3's dispersion, relaxed 32 placings of 2 pairs of endings, and has a work of separation of 3.57 J/m² for this one", "TiN ends, before relaxing and in one cell of its face, in TiN, TiN at 2.1 Å", "CoAl ends, before relaxing and in one cell of its face, in Co, Al at 1.4 Å, Co at 2.8 Å"], "other_endings": [], "bonding": "shortest distance across 1.91 Å (Co–N, the film's atom first); contacts within 1.17 times their covalent radii and 0.7 Å of both atoms' shortest: Co–N 12.6 per nm² at 1.91–2.22 Å, Co–Ti 16.7 per nm² at 2.24–2.51 Å", "structure": {"cell_A": [[5.986, 5.986, 0.0], [-5.986, 5.986, 0.0], [0.0, 0.0, 38.4]], "symbols": "Ti N Ti N Ti N Ti N Ti N Ti N Ti N Ti N Ti N Ti N Ti N Ti N Ti N Ti N Ti N Ti N Ti N Ti N Ti N Ti N Ti N Ti N Ti N Ti N Ti N Ti N Ti N Ti N Ti N Ti N Ti N Ti N Ti N Ti N Ti N Ti N Ti N Ti N Ti N Ti N Ti N Ti N Ti N Ti N Ti N Ti N Ti N Ti N Al Co Al Co Al Co Al Co Al Co Al Co Al Co Al Co Al Co Al Co Al Co Al Co Al Co Al Co Al Co Al Co Al Co Al Co Al Co Al Co Al Co Al Co Al Co Al Co Al Co Al Co Al Co Al Co Al Co Al Co Al Co Al Co Al Co Al Co Al Co Al Co Al Co Al Co Al Co Al Co Al Co Al Co Al Co Al Co Al Co", "substrate_atoms": 96, "positions_from_the_learned_potential_A": [[-1.5, 4.49, 6.86], [-2.99, 2.99, 6.68], [2.99, 8.98, 8.86], [-1.5, 4.49, 8.84], [-1.5, 4.49, 10.94], [2.99, 8.98, 10.97], [-2.99, 2.99, 13.08], [-1.5, 4.49, 13.07], [-1.48, 4.49, 15.18], [-2.99, 2.99, 15.19], [-3.03, 3.03, 17.25], [-1.45, 4.49, 17.3], [-1.5, 7.48, 6.86], [-2.99, 5.99, 6.68], [-3.0, 5.98, 8.86], [-1.5, 7.48, 8.84], [-1.5, 7.48, 10.94], [-2.99, 5.98, 10.97], [-2.99, 5.99, 13.08], [-1.5, 7.48, 13.07], [-1.5, 7.48, 15.18], [-2.99, 5.99, 15.19], [-3.03, 5.95, 17.25], [-1.49, 7.48, 17.44], [-4.49, 7.48, 6.86], [-5.98, 5.99, 6.68], [5.98, 5.98, 8.86], [-4.49, 7.48, 8.84], [1.49, 1.5, 10.94], [-0.0, 11.97, 10.97], [-0.0, 0.0, 13.09], [-4.49, 7.48, 13.07], [1.5, 1.51, 15.18], [-0.0, 0.0, 15.19], [0.03, 11.94, 17.25], [1.5, 1.54, 17.3], [1.5, 4.49, 6.86], [0.0, 2.99, 6.68], [-0.0, 2.99, 8.86], [1.5, 4.49, 8.84], [1.49, 4.49, 10.94], [-0.0, 2.99, 10.97], [-0.01, 2.99, 13.08], [1.5, 4.49, 13.04], [1.5, 4.49, 15.16], [-0.0, 2.99, 15.19], [-0.01, 2.98, 17.26], [1.5, 4.49, 17.12], [1.5, 7.48, 6.86], [0.0, 5.99, 6.68], [-0.0, 5.98, 8.86], [1.5, 7.48, 8.84], [1.49, 7.48, 10.94], [-0.0, 5.98, 10.97], [-0.01, 5.99, 13.08], [1.5, 7.48, 13.06], [1.5, 7.47, 15.18], [-0.0, 5.99, 15.19], [-0.01, 6.0, 17.26], [1.5, 7.44, 17.3], [1.5, 10.47, 6.86], [0.0, 8.98, 6.68], [-0.0, 8.98, 8.86], [1.5, 10.47, 8.84], [1.49, 10.47, 10.94], [-0.0, 8.98, 10.97], [-0.0, 8.98, 13.08], [-4.49, 4.49, 13.06], [1.5, 10.48, 15.15], [-0.0, 8.97, 15.19], [0.04, 9.01, 17.25], [-4.49, 4.49, 17.25], [-1.5, 10.47, 6.86], [-2.99, 8.98, 6.68], [2.99, 2.99, 8.86], [-1.5, 10.47, 8.84], [4.49, 4.49, 10.94], [-2.99, 8.98, 10.97], [-2.99, 8.97, 13.07], [-1.5, 10.48, 13.07], [4.48, 4.49, 15.18], [-2.99, 8.97, 15.19], [-2.98, 8.97, 17.26], [4.45, 4.49, 17.3], [4.49, 7.48, 6.86], [2.99, 5.99, 6.68], [2.99, 5.98, 8.86], [4.49, 7.48, 8.84], [4.49, 7.48, 10.94], [2.99, 5.98, 10.97], [3.0, 5.99, 13.07], [-1.5, 1.5, 13.07], [-1.5, 1.5, 15.18], [3.0, 5.99, 15.19], [3.0, 5.99, 17.25], [-1.49, 1.5, 17.44], [-0.49, 10.48, 31.72], [3.5, 4.5, 30.4], [-0.49, 10.48, 28.95], [3.5, 4.5, 27.56], [-0.49, 10.48, 26.16], [3.5, 4.5, 24.75], [-0.49, 10.48, 23.35], [3.5, 4.5, 21.96], [-0.45, 10.48, 20.53], [3.69, 4.5, 19.16], [-4.48, 6.49, 31.72], [-0.49, 0.51, 30.4], [-4.48, 6.49, 28.95], [-0.49, 0.51, 27.56], [-4.48, 6.49, 26.16], [-0.49, 0.51, 24.75], [-4.48, 6.49, 23.35], [-0.5, 0.51, 21.96], [-4.48, 6.45, 20.53], [-0.63, 0.65, 19.3], [-2.49, 8.49, 31.72], [1.5, 2.5, 30.4], [-2.49, 8.49, 28.95], [1.5, 2.5, 27.56], [-2.49, 8.49, 26.16], [1.5, 2.5, 24.75], [-2.49, 8.49, 23.36], [1.5, 2.51, 21.96], [-2.56, 8.56, 20.6], [1.5, 2.31, 19.15], [1.5, 8.49, 31.72], [-0.49, 8.49, 30.4], [1.5, 8.49, 28.95], [-0.49, 8.49, 27.56], [1.5, 8.49, 26.16], [-0.49, 8.49, 24.75], [1.5, 8.49, 23.35], [-0.5, 8.48, 21.96], [1.5, 8.53, 20.53], [-0.63, 8.35, 19.3], [-2.49, 4.5, 31.72], [-4.48, 4.5, 30.4], [-2.49, 4.5, 28.95], [-4.48, 4.5, 27.56], [-2.49, 4.5, 26.16], [-4.48, 4.5, 24.75], [-2.49, 4.5, 23.35], [-4.48, 4.5, 21.95], [-2.53, 4.5, 20.53], [-4.48, 4.5, 19.14], [-0.49, 6.49, 31.72], [-2.49, 6.49, 30.4], [-0.49, 6.49, 28.95], [-2.49, 6.49, 27.56], [-0.49, 6.49, 26.16], [-2.49, 6.49, 24.75], [-0.49, 6.49, 23.36], [-2.48, 6.5, 21.96], [-0.42, 6.42, 20.6], [-2.35, 6.63, 19.3], [3.5, 6.49, 31.72], [1.5, 6.49, 30.4], [3.5, 6.49, 28.95], [1.5, 6.49, 27.56], [3.5, 6.49, 26.16], [1.5, 6.49, 24.75], [3.5, 6.49, 23.36], [1.5, 6.49, 21.96], [3.43, 6.42, 20.6], [1.5, 6.68, 19.16], [-0.49, 2.5, 31.72], [-2.49, 2.5, 30.4], [-0.49, 2.5, 28.95], [-2.49, 2.5, 27.56], [-0.49, 2.5, 26.16], [-2.49, 2.5, 24.75], [-0.49, 2.5, 23.36], [-2.48, 2.5, 21.96], [-0.42, 2.57, 20.6], [-2.35, 2.36, 19.31], [1.5, 4.5, 31.72], [-0.49, 4.5, 30.4], [1.5, 4.5, 28.95], [-0.49, 4.5, 27.56], [1.5, 4.5, 26.16], [-0.49, 4.5, 24.75], [1.5, 4.5, 23.34], [-0.49, 4.5, 21.96], [1.5, 4.5, 20.37], [-0.68, 4.5, 19.16]], "relaxed_positions_A": [[-1.5, 4.49, 6.86], [-2.99, 2.99, 6.68], [2.99, 8.98, 8.86], [-1.5, 4.49, 8.84], [-1.5, 4.49, 10.94], [2.99, 8.98, 10.97], [-2.99, 2.99, 13.1], [-1.5, 4.49, 13.06], [-1.46, 4.49, 15.18], [-3.0, 2.99, 15.22], [-3.03, 3.02, 17.31], [-1.45, 4.49, 17.33], [-1.5, 7.48, 6.86], [-2.99, 5.99, 6.68], [-3.0, 5.98, 8.86], [-1.5, 7.48, 8.84], [-1.5, 7.48, 10.94], [-2.99, 5.98, 10.97], [-2.99, 5.99, 13.1], [-1.5, 7.48, 13.06], [-1.5, 7.48, 15.16], [-2.99, 5.99, 15.22], [-3.03, 5.95, 17.31], [-1.5, 7.48, 17.49], [-4.49, 7.48, 6.86], [-5.98, 5.99, 6.68], [5.98, 5.98, 8.86], [-4.49, 7.48, 8.84], [1.49, 1.5, 10.94], [-0.0, 11.97, 10.97], [-0.01, 0.01, 13.1], [-4.49, 7.48, 13.06], [1.49, 1.53, 15.18], [-0.0, -0.0, 15.22], [0.03, 11.94, 17.31], [1.5, 1.55, 17.33], [1.5, 4.49, 6.86], [0.0, 2.99, 6.68], [-0.0, 2.99, 8.86], [1.5, 4.49, 8.84], [1.49, 4.49, 10.94], [-0.0, 2.99, 10.97], [-0.02, 2.97, 13.09], [1.49, 4.49, 13.02], [1.49, 4.49, 15.19], [-0.01, 2.98, 15.22], [-0.02, 2.97, 17.32], [1.5, 4.49, 17.1], [1.5, 7.48, 6.86], [0.0, 5.99, 6.68], [-0.0, 5.98, 8.86], [1.5, 7.48, 8.84], [1.49, 7.48, 10.94], [-0.0, 5.98, 10.97], [-0.02, 6.01, 13.09], [1.49, 7.48, 13.06], [1.49, 7.45, 15.18], [-0.01, 5.99, 15.22], [-0.02, 6.01, 17.32], [1.5, 7.43, 17.33], [1.5, 10.47, 6.86], [0.0, 8.98, 6.68], [-0.0, 8.98, 8.86], [1.5, 10.47, 8.84], [1.49, 10.47, 10.94], [-0.0, 8.98, 10.97], [-0.01, 8.97, 13.1], [-4.49, 4.49, 13.07], [1.5, 10.48, 15.16], [-0.0, 8.98, 15.22], [0.03, 9.01, 17.31], [-4.49, 4.49, 17.3], [-1.5, 10.47, 6.86], [-2.99, 8.98, 6.68], [2.99, 2.99, 8.86], [-1.5, 10.47, 8.84], [4.49, 4.49, 10.94], [-2.99, 8.98, 10.97], [-2.97, 8.96, 13.09], [-1.5, 10.48, 13.06], [4.45, 4.49, 15.18], [-2.99, 8.97, 15.22], [-2.97, 8.96, 17.32], [4.44, 4.49, 17.33], [4.49, 7.48, 6.86], [2.99, 5.99, 6.68], [2.99, 5.98, 8.86], [4.49, 7.48, 8.84], [4.49, 7.48, 10.94], [2.99, 5.98, 10.97], [3.01, 6.01, 13.09], [-1.5, 1.5, 13.06], [-1.5, 1.5, 15.16], [3.0, 5.99, 15.22], [3.01, 6.01, 17.32], [-1.5, 1.5, 17.49], [-0.5, 10.48, 31.81], [3.49, 4.49, 30.49], [-0.5, 10.48, 29.04], [3.49, 4.49, 27.65], [-0.5, 10.48, 26.25], [3.49, 4.49, 24.84], [-0.5, 10.48, 23.43], [3.49, 4.49, 22.02], [-0.46, 10.48, 20.6], [3.71, 4.49, 19.19], [-4.49, 6.49, 31.81], [-0.5, 0.5, 30.49], [-4.49, 6.49, 29.04], [-0.5, 0.5, 27.65], [-4.49, 6.49, 26.25], [-0.5, 0.5, 24.84], [-4.49, 6.49, 23.43], [-0.5, 0.51, 22.04], [-4.49, 6.45, 20.6], [-0.63, 0.63, 19.34], [-2.49, 8.48, 31.81], [1.5, 2.5, 30.49], [-2.49, 8.48, 29.04], [1.5, 2.5, 27.65], [-2.49, 8.48, 26.25], [1.5, 2.5, 24.84], [-2.49, 8.48, 23.43], [1.5, 2.51, 22.02], [-2.56, 8.55, 20.64], [1.5, 2.28, 19.19], [1.5, 8.48, 31.81], [-0.5, 8.48, 30.49], [1.5, 8.48, 29.04], [-0.5, 8.48, 27.65], [1.5, 8.48, 26.25], [-0.5, 8.48, 24.84], [1.5, 8.48, 23.43], [-0.5, 8.48, 22.04], [1.5, 8.52, 20.6], [-0.63, 8.35, 19.34], [-2.49, 4.49, 31.81], [-4.49, 4.49, 30.49], [-2.49, 4.49, 29.04], [-4.49, 4.49, 27.65], [-2.49, 4.49, 26.25], [-4.49, 4.49, 24.84], [-2.49, 4.49, 23.43], [-4.49, 4.49, 22.03], [-2.53, 4.49, 20.6], [-4.49, 4.49, 19.21], [-0.5, 6.49, 31.81], [-2.49, 6.49, 30.49], [-0.5, 6.49, 29.04], [-2.49, 6.49, 27.65], [-0.5, 6.49, 26.25], [-2.49, 6.49, 24.84], [-0.5, 6.49, 23.43], [-2.49, 6.49, 22.04], [-0.43, 6.42, 20.64], [-2.36, 6.62, 19.34], [3.49, 6.49, 31.81], [1.5, 6.49, 30.49], [3.49, 6.49, 29.04], [1.5, 6.49, 27.65], [3.49, 6.49, 26.25], [1.5, 6.49, 24.84], [3.49, 6.49, 23.43], [1.5, 6.48, 22.02], [3.43, 6.42, 20.64], [1.5, 6.7, 19.19], [-0.5, 2.5, 31.81], [-2.49, 2.5, 30.49], [-0.5, 2.5, 29.04], [-2.49, 2.5, 27.65], [-0.5, 2.5, 26.25], [-2.49, 2.5, 24.84], [-0.5, 2.5, 23.43], [-2.49, 2.49, 22.04], [-0.43, 2.57, 20.64], [-2.36, 2.37, 19.34], [1.5, 4.49, 31.81], [-0.5, 4.49, 30.49], [1.5, 4.49, 29.04], [-0.5, 4.49, 27.65], [1.5, 4.49, 26.25], [-0.5, 4.49, 24.84], [1.5, 4.49, 23.41], [-0.49, 4.49, 22.02], [1.5, 4.49, 20.38], [-0.71, 4.49, 19.19]], "largest_force_eV_per_A": 0.063}, "run_times": ["structure search with the learned potential PET-MAD and D3 (186 atoms): 222 s on 16 vCPUs (AMD EPYC).", "r²SCAN+rVV10 relaxation of a slab in our DFT code, 3 runs (90 to 186 atoms): 83 to 331 s each on 16 vCPUs (AMD EPYC).", "r²SCAN+rVV10 single point of a slab in our DFT code, 3 runs (90 to 186 atoms): 65 to 413 s each on 16 vCPUs (AMD EPYC, Intel Xeon)."]}